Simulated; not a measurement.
{"formula": "Cu3Sn", "space_group": "P6_3/mmc", "property": "orbital make-up of the electronic states", "method": {"name": "r²SCAN, with Löwdin's projections of the states", "program": "our DFT code", "known_error": "In our tests on 61 crystals, our DFT code and VASP agreed within 0.05 eV on a centre and 1 point on a share nine times in ten, but another choice of orbitals often changes a share by 10 to 60% of itself, and typically moves a centre by 0.1 eV, or by 0.3 for an early metal's d and 0.7 for a metal's p."}, "notes": ["Our DFT code projects the states on free atoms' orbitals, made orthogonal by Löwdin's method, and our own script averages over energy, so counts and shares are approximate.", "A shell's centre is the mean energy of the middle 80% of its filled states, over all its element's atoms, and its marks are the means around their 10% and 90% points. Its count includes its share of the bonds, so a formally empty shell has one too.", "Energies are from the Fermi level, and states are counted down to −12 eV, or −17 for Sn 5s and Sn 5p. A shell may have gaps between its marks, so its centre is a mean and needn't be a level. Weight in a distant band can pull a mark far out, and the centre too.", "Densities of states are of both spins, and are converged to about 5%, except beside narrow peaks and in dips. Those at the Fermi level are averaged over about 0.1 eV, so beside a steep edge they take in its tail.", "The rest of the states lies in shells that aren't named, such as most elements' outer s, or in no orbital, as between the atoms. Most metals' empty p shells aren't projected on, so their neighbours' counts and shares take in part of that weight.", "These states are calculated without spin–orbit coupling, which would split Sn 5p.", "The remaining notes are on the crystal's structure and ground state.", "r²SCAN puts grey tin, the reference for Sn, about 0.1 eV per atom too far below white tin, the metal (against the real difference in Mehl et al., arXiv:2010.07168). So a metal's formation energy can be about 0.1 eV too high for each Sn atom, as our fit to measured intermetallics also finds, with a wide scatter. That changes its energy above the hull only where elemental Sn is a competing phase."], "structure": {"cell": {"a": 5.518, "c": 4.264}, "sites": [["Cu", "6h", 0.8449, 0.6898, 0.25], ["Sn", "2c", "1/3", "2/3", 0.25]], "relaxed_in": "r²SCAN", "starting_structure": "a calculated one from the Materials Project"}, "values": {"filled_shells": {"Cu 3d": {"electrons_per_atom": 9.8, "centre_eV": -3.32, "lower_mark_eV": -4.6, "upper_mark_eV": -2.2}, "Sn 5s": {"electrons_per_atom": 1.6, "centre_eV": -8.0, "lower_mark_eV": -10.6, "upper_mark_eV": -1.8}, "Sn 5p": {"electrons_per_atom": 3.3, "centre_eV": -3.93, "lower_mark_eV": -7.2, "upper_mark_eV": -0.7}}, "states_at_the_fermi_level_per_eV_per_atom": 0.25, "mean_states_per_eV_per_atom_in_ranges_from_the_fermi_level": {"−1.5 to 0 eV": 0.36, "−0.3 to 0 eV": 0.27, "0 to 0.3 eV": 0.24, "0 to 1.5 eV": 0.2}, "shares_at_the_fermi_level_percent": {"Sn 5p": 43, "Cu 3d": 25, "Sn 5s": 5, "the rest": 26}, "states_at_the_fermi_level_per_eV_per_atom_of_its_element": {"Cu 3d": 0.083, "Sn 5s": 0.054, "Sn 5p": 0.42}}, "ground_state": {"method": "r²SCAN", "program": "our DFT code", "energy_above_hull_meV_per_atom": 26, "magnetic_order": "none"}, "notes_on_the_results": {"notes": ["Within 1.5 eV of the Fermi level the density of states, per eV and atom and averaged over about 0.1 eV, is highest (0.50) at the lower end of that range. Within 1.5 eV of the Fermi level it is lowest (0.17) at +0.90 eV."]}, "run_times": {"this_property": ["Our DFT code, r²SCAN single point with density of states (8 atoms, 8×8×8 k-mesh, 3,136-point k-mesh for the density of states): 60 s on 4 vCPUs (Intel Xeon)."]}}